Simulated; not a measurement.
{"formula": "La3O3Se", "space_group": "R-3", "property": "refractive index and optical absorption", "method": {"name": "r²SCAN by independent particles, moved to HSE06's gap, without excitons, local fields, phonons or spin–orbit coupling", "program": "dft", "known_error": "In our tests on 54 crystals with direct gaps over 1.2 eV, it missed the refractive index measured below the gap by 3% on average, while Abbe numbers were about a quarter too high, and absorption near the edge was often only half the measured."}, "notes": ["r²SCAN misplaces the f levels of La, so the transitions from or to them are unreliable.", "Coordinates of k are in the reciprocal axes of the conventional cell."], "caution": "The crystal's structure or ground state is in some doubt; see the notes after the results.", "values": {"refractive_index_at_long_wavelengths": 2.7, "electronic_permittivity": 7.3, "refractive_index_at_589_nm": 1.91, "refractive_index_at_589_nm_by_polarisation": {"across c": 1.98, "along c": 1.81}, "birefringence_at_long_wavelengths": 0.016, "birefringence_at_589_nm": 0.17, "abbe_number": null, "onset_of_direct_absorption_at_1_per_μm_eV": 0.95, "onset_above_band_gap_eV": 0.24, "onset_of_direct_absorption_at_10_per_μm_eV": 1.07, "direct_absorption_at_589_nm_per_μm": 24, "efficiency_of_an_ideal_solar_cell_0.5_μm_thick_by_direct_absorption_percent": 19.8}, "structure": {"cell": {"a": 7.055, "c": 21.387}, "sites": [["La", "18f", -0.0001, 0.331, 0.4043], ["O", "18f", 0.0001, 0.3335, 0.2915], ["Se", "6c", 0, 0, 0.1667]], "relaxed_in": "r²SCAN", "starting_structure": "a calculated one from the Alexandria database"}, "ground_state": {"method": "r²SCAN", "program": "dft", "energy_above_hull_meV_per_atom": 24, "magnetic_order": "none"}, "notes_on_the_results": {"notes": ["Every transition is moved up by 0.46 eV, which makes the least direct gap 0.94 eV, as in HSE06. The band gap in HSE06 is 0.71 eV, and without phonons nothing is absorbed between the two.", "The transition across r²SCAN's least direct gap, at the zone-boundary point k = (0, 0, 1.5), is weak: its Kane energy 2|p|²/m is 0.09 eV, as a mean over polarisations (0.00 across c and 0.27 along c). No transition at that point up to 3.0 eV higher has a mean Kane energy of 1 eV.", "The polarisations' onsets lie close together: their spread, from where one reaches 1 per μm to where all do, is 0.06 eV.", "Up to 8 eV, the mean ε₂, smoothed by 0.1 eV, has 5 peaks, of which the lowest in energy and the most prominent are 6.3 at 1.2 eV, 4.0 at 1.9 eV, 5.8 at 6.1 eV and 5.8 at 7.2 eV.", "Light of 589 nm lies above the direct gap, so the index there is the real part of a complex one, which we haven't tested and which can change fast with the wavelength. The mean index doesn't rise from 656 nm to 486, where it is 2.41 and 1.85, so it has no Abbe number.", "Sunlight (AM1.5G) offers 60.4 mA/cm² above the band gap of 0.71 eV, of which a film 500 nm thick on a mirror, with no reflection at its front, absorbs 50.6 by direct transitions. With only the radiative loss of a perfect absorber with that gap, a film's efficiency would be 19.8%.", "The onsets share the error of HSE06's gap. In our tests on 27 semiconductors to which it gave under 1 eV, HSE06 missed the measured gap by 0.2 eV on average.", "The remaining notes are on the crystal's structure and ground state.", "In r²SCAN, a gap as narrow as this crystal's is often half the real one, or less."]}, "run_times": {"this_property": ["HSE06 single point with band energies, 2 runs (14 atoms, 4×4×4 k-mesh): 28 s (bands at 3 k-points) and 43 s (bands at 2 k-points) on 16 vCPUs (AMD EPYC).", "r²SCAN single point with independent-particle optics (14 atoms, 100 k-points, 197 bands, k·p interpolation between the k-points): 1.7 min on 4 vCPUs (AMD EPYC).", "r²SCAN single point with independent-particle optics (14 atoms, 100 k-points, 1 k-point for the optics, 90 empty bands): 25 s on 4 vCPUs (AMD EPYC).", "Together these used 27 vCPU-minutes."]}}